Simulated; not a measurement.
{"formula": "MgHg(SO4)2", "space_group": "C2/m", "property": "spin–orbit splittings at the band edges", "method": {"name": "r²SCAN with spin–orbit coupling", "program": "our DFT code", "known_error": "In our tests on 11 semiconductors with no atom heavier than tellurium, r²SCAN's split-off energies were typically 5% under the measured ones (in Carrier and Wei, arXiv:cond-mat/0403409), while its gaps are usually too narrow, and its spin splittings have had only one test against measurement (Sakano et al., arXiv:1205.3005)."}, "notes": ["The bands, and so the gap, were made self-consistent with spin–orbit coupling, with no atom moved.", "The crystal has an inversion, which with time reversal keeps every level twofold, so no band's spins are split.", "Coordinates of k are in the reciprocal axes of the conventional cell.", "The remaining notes are on the crystal's structure and ground state.", "The gap in r²SCAN is typically 20 to 30% too narrow, by our tests."], "values": {"r²SCAN_gap_without_the_coupling_eV": 3.29, "r²SCAN_gap_with_the_coupling_eV": 3.29, "valence_top_at": "zone-boundary point k = (1, 0, 0)", "conduction_bottom_at": "Γ", "valence_spin_splitting_meV": 0, "valence_spin_splitting_coefficient_α_eV_Å": 0, "conduction_spin_splitting_meV": 0, "conduction_spin_splitting_coefficient_α_eV_Å": 0}, "structure": {"cell": {"a": 8.257, "b": 5.309, "c": 7.177, "beta": 96.14}, "sites": [["Mg", "2a", 0, 0, 0], ["Hg", "2c", 0, 0, 0.5], ["S", "4i", 0.3379, 0, 0.7768], ["O", "4i", 0.2247, 0, 0.918], ["O", "4i", 0.252, 0, 0.5808], ["O", "8j", 0.0583, 0.2723, 0.2071]], "relaxed_in": "r²SCAN", "starting_structure": "a guess, made by putting other elements into another crystal's structure, and relaxing or resizing it with learned potentials"}, "ground_state": {"method": "r²SCAN", "program": "our DFT code", "energy_above_hull_meV_per_atom": 0, "magnetic_order": "none"}, "repeats": [{"of": "a study of the band edges with spin–orbit coupling", "report": ["VASP calculated the crystal again in r²SCAN with spin–orbit coupling, self-consistently and with no atom moved. VASP's levels were taken at the k-points of our DFT code's edges. The bands without the coupling are our DFT code's.", "Band gap with the coupling: 3.27 eV, indirect, from the zone-boundary point k = (1, 0, 0) to Γ. Here k is in the reciprocal axes of the conventional cell.", "Without the coupling, neither edge is a threefold level that lies clear of the other bands, so no split-off energy is given.", "The crystal has an inversion, which with time reversal keeps every level twofold, so no band's spins are split."]}], "notes_on_the_results": {"notes": ["Without the coupling, neither edge is a threefold level that lies clear of the other bands, so no split-off energy is given."]}, "run_times": {"this_property": ["Our DFT code, r²SCAN+SOC single point with band energies (12 atoms, 64 k-points, with a search for the band edges over many further k-points): 16 s on 16 vCPUs (Intel Xeon)."]}}